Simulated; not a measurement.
{"title": "Bi in place of Si, by its depth in Si(111)-2×2 with adatoms", "sort": "surface segregation", "process": "epitaxy on Si from the vapour, or its doping, pretreatment or contamination", "equation": "Bi (deep) + Si (shallow) → Bi (shallow) + Si (deep)", "surface": "Si(111)-2×2 with adatoms: one adatom over a second-layer atom (the T4 site) and one rest atom in each 2×2 unit, as a model of the clean face's larger reconstruction. It is clean.", "series": [{"series": "surface segregation, as the dopant changes (crystal: Si; face: (111)-2×2 with adatoms; cover: none)", "what_changes": "the dopant", "here": "Bi"}, {"series": "surface segregation, as the face changes (dopant: Bi; crystal: Si; cover: none)", "what_changes": "the face", "here": "(111)-2×2 with adatoms"}, {"series": "surface segregation, as the crystal changes (dopant: Bi; face: (111)-2×2 with adatoms; cover: none)", "what_changes": "the crystal", "here": "Si"}], "method": {"slab": "The slab has 10 atomic layers, and was built at the bulk's r²SCAN+rVV10 lattice constants. Its lowest two layers are held, as is the underside's ending of H. The top's reconstruction and cover were chosen, and weren't tested against others. The dopant was relaxed from the lattice's sites. No other form, such as an interstitial, was searched for. For this record DFT relaxed all but the 36 held atoms of the slab's 135 (BiSi₁₂₂H₁₂), in a periodic cell of 13.31 by 13.31 Å at 60° (1.54 nm²) that is 27.5 Å high.", "dft": "Plane-wave PAW DFT in our DFT code, with a cutoff of 510 eV (around which the plane waves fade out), a 2×2 mesh of k-points shifted from Γ by 0.5 and 0.5 of a step, Gaussian smearing of 0.02 eV and a dipole correction. Structures were converged on r²SCAN+rVV10's own forces, to 0.03 eV/Å unless a doubt says otherwise, by our optimiser, in which a learned potential only chooses the next point. Each energy is then a single point with a search for lower electronic states, magnetic ones included. The values in HSE06-D3(BJ), rev-vdW-DF2 and RPBE are such single points on r²SCAN+rVV10's structures, and not those methods' own minima or saddles. RPBE has no dispersion term, so can put a state that dispersion binds, as it does a large adsorbed molecule, far too high.", "search": "Each slab was relaxed by DFT from the built lattice, with no search for rebuilt forms, so a lower form may exist.", "warnings": "The optimiser's points go through the program's interface for dynamics, which can warn of a trajectory's energy whenever the search jumps to an unrelated structure. A real change of electronic state at a given structure shows against its single point, and is then listed as a doubt."}, "known_errors": ["This sort of step missed our check against measurements. Against 6 measured segregation enthalpies on Si(001) and Ge(001), r²SCAN+rVV10 was off by 0.29 eV on average (53% of their mean size), and too low in 4. On the same structures the error was 0.30 eV (53%) in HSE06-D3(BJ), 0.26 eV (47%) in rev-vdW-DF2, 0.28 eV (51%) in RPBE. Of 9 differences over 0.3 eV between those cases, r²SCAN+rVV10 had the right sign in 8, and was off by 0.39 eV (72%) on average. The references are all one laboratory's, from growth that may not have reached equilibrium, and no compound was checked.", "On our structures, mostly of non-metals, VASP's single points repeated 133 of r²SCAN+rVV10's barriers to 0.008 eV on average (1% of their mean size), and 159 reaction energies to 0.012 eV (1%). A finer k-mesh moved such values by under 0.01 eV on average (under 1%), and by 0.17 eV at most.", "Segregation energies can depend more on the k-mesh than that average, where the dopant gives a carrier. A dopant can also give its carrier to the surface's own states, and its energy then needn't have levelled off by the deep reference's layer.", "Energies are electronic ones, extrapolated to no smearing, with no zero-point, thermal or entropy terms and no spin–orbit coupling. They hold for this slab and coverage, and the slab's size wasn't varied for this case."], "doubts": ["Some of these results are doubtful; see the notes after them."], "values": [{"quantity": "segregation energy to an adatom's place", "definition": "The neutral slab's energy with the Bi atom there, less that with it in the sixth atomic layer, so it's negative where the shallower site is favoured. There is one Bi atom to 154 Å² of the face, so neither state is the dilute bulk's. Where a layer has several such sites, the lowest counts.", "eV": {"r²SCAN+rVV10": -2.24, "HSE06-D3(BJ)": -2.04, "rev-vdW-DF2": -2.27, "RPBE": -2.32}, "agreement": "The slab's 3 methods with dispersion agree on the sign, and span 0.23 eV, or 10% of r²SCAN+rVV10's value. RPBE, without dispersion, has the same sign as r²SCAN+rVV10."}, {"quantity": "segregation energy to the top atomic layer (a site that bears an adatom)", "definition": "As for the value before, at this site.", "eV": {"r²SCAN+rVV10": -1.45, "HSE06-D3(BJ)": -1.29, "rev-vdW-DF2": -1.47, "RPBE": -1.46}, "agreement": "The slab's 3 methods with dispersion agree on the sign, and span 0.18 eV, or 12% of r²SCAN+rVV10's value. RPBE, without dispersion, has the same sign as r²SCAN+rVV10."}, {"quantity": "segregation energy to the top atomic layer (a threefold site)", "definition": "As for the value before, at this site.", "eV": {"r²SCAN+rVV10": -2.0, "HSE06-D3(BJ)": -1.76, "rev-vdW-DF2": -1.94, "RPBE": -1.98}, "agreement": "The slab's 3 methods with dispersion agree on the sign, and span 0.24 eV, or 12% of r²SCAN+rVV10's value. RPBE, without dispersion, has the same sign as r²SCAN+rVV10."}, {"quantity": "segregation energy to the second atomic layer", "definition": "As for the value before, at this site.", "eV": {"r²SCAN+rVV10": -0.8, "HSE06-D3(BJ)": -0.73, "rev-vdW-DF2": -0.81, "RPBE": -0.83}, "agreement": "The slab's 3 methods with dispersion agree on the sign, and span 0.08 eV, or 10% of r²SCAN+rVV10's value. RPBE, without dispersion, has the same sign as r²SCAN+rVV10."}, {"quantity": "segregation energy to the third atomic layer", "definition": "As for the value before, at this site.", "eV": {"r²SCAN+rVV10": -0.48, "HSE06-D3(BJ)": -0.44, "rev-vdW-DF2": -0.47, "RPBE": -0.5}, "agreement": "The slab's 3 methods with dispersion agree on the sign, and span 0.04 eV, or 8% of r²SCAN+rVV10's value. RPBE, without dispersion, has the same sign as r²SCAN+rVV10."}], "notes": ["HSE06-D3(BJ)'s values are less sure, since the program warned of the state “Bi in the top atomic layer (a threefold site)”, the state “Bi in the second atomic layer”, the state “Bi in the third atomic layer” and the state “Bi in the sixth atomic layer” (dispersion reference change)."], "states": {"about": "All of these are r²SCAN+rVV10's, unless a key names another method. An atom's number is its place in the cell, and a bonded neighbour is any atom within about 1.3 times the sum of the covalent radii, which at a saddle can be a mere contact. Bader's charges are left out where their basins were doubtful, and on a slab with covalent bonds between like atoms, where their signs can mislead. Löwdin's are on another scale, and are too positive by the electrons that their orbitals miss, as their mean shows. Atoms' moments are Hirshfeld's. A slab's gap and edges are those of the whole thin slab at its k-points, surface states and underside included, so they aren't the material's own. Those points omit Γ, so they can overstate even the slab's gap, and serve only to compare states. The dipole is the whole cell's, and is positive where its positive end is on top.", "each": [{"state": "Bi in an adatom's place", "formula": "BiSi₁₂₂H₁₂", "forms_relaxed_by_dft": 1, "bonded_neighbours_Å": {"Bi134": "Si4 2.84, Si2 2.84, Si6 2.84, Si16 2.94"}, "loewdin_charges_e": {"Bi134": 0.28, "mean of all atoms": 0.04}, "moments_muB": {"cell": 1.0, "Bi134": 0.22, "Si28": 0.12}, "gap_eV": {"r²SCAN+rVV10": 0.22, "HSE06-D3(BJ)": 0.43}, "band_edges_from_the_vacuum_eV": {"r²SCAN+rVV10": {"highest_filled": -4.88, "lowest_empty": -4.66}, "HSE06-D3(BJ)": {"highest_filled": -5.0, "lowest_empty": -4.57}}, "dipole_e_Å": -0.1, "positions_Å": "Si2 8.92 0.09 20.67; Si4 12.11 1.92 20.67; Si6 8.92 3.76 20.67; Si16 9.98 1.93 19.62; Bi134 9.99 1.92 22.56"}, {"state": "Bi in the top atomic layer (a site that bears an adatom)", "formula": "BiSi₁₂₂H₁₂", "forms_relaxed_by_dft": 1, "bonded_neighbours_Å": {"Bi6": "Si17 2.73, Si20 2.73, Si16 2.79, Si134 2.92"}, "loewdin_charges_e": {"Bi6": 0.24, "mean of all atoms": 0.04}, "moments_muB": {"cell": 1.0, "Si134": 0.27, "Si2": 0.12, "Si4": 0.12}, "gap_eV": {"r²SCAN+rVV10": 0.36, "HSE06-D3(BJ)": 0.61}, "band_edges_from_the_vacuum_eV": {"r²SCAN+rVV10": {"highest_filled": -4.81, "lowest_empty": -4.45}, "HSE06-D3(BJ)": {"highest_filled": -4.91, "lowest_empty": -4.3}}, "dipole_e_Å": -0.21, "positions_Å": "Bi6 8.85 3.90 21.32; Si16 10.01 1.89 19.76; Si17 6.40 3.72 20.12; Si20 10.22 5.93 20.12; Si134 10.24 1.49 22.23"}, {"state": "Bi in the top atomic layer (a threefold site)", "formula": "BiSi₁₂₂H₁₂", "forms_relaxed_by_dft": 1, "bonded_neighbours_Å": {"Bi3": "Si15 2.66, Si17 2.66, Si14 2.66"}, "loewdin_charges_e": {"Bi3": 0.2, "mean of all atoms": 0.04}, "moments_muB": {"cell": 1.0, "Si133": 0.19, "Si135": 0.16}, "gap_eV": {"r²SCAN+rVV10": 0.07, "HSE06-D3(BJ)": 0.18}, "band_edges_from_the_vacuum_eV": {"HSE06-D3(BJ)": {"highest_filled": -4.42, "lowest_empty": -4.24}}, "dipole_e_Å": -0.16, "positions_Å": "Bi3 5.55 1.92 21.55; Si14 6.67 -0.04 20.15; Si15 3.28 1.92 20.16; Si17 6.67 3.88 20.15"}, {"state": "Bi in the second atomic layer", "formula": "BiSi₁₂₂H₁₂", "forms_relaxed_by_dft": 2, "bonded_neighbours_Å": {"Bi17": "Si3 2.66, Si7 2.67, Si6 2.68, Si29 2.71"}, "loewdin_charges_e": {"Bi17": 0.34, "mean of all atoms": 0.04}, "moments_muB": {"cell": 1.0, "Si134": 0.38}, "gap_eV": {"r²SCAN+rVV10": 0.29, "HSE06-D3(BJ)": 0.57}, "band_edges_from_the_vacuum_eV": {"r²SCAN+rVV10": {"highest_filled": -4.71, "lowest_empty": -4.42}, "HSE06-D3(BJ)": {"highest_filled": -4.81, "lowest_empty": -4.25}}, "dipole_e_Å": -0.28, "positions_Å": "Si3 5.38 1.63 21.51; Si6 9.23 3.70 20.89; Si7 5.31 5.97 20.83; Bi17 6.61 3.68 20.34; Si29 6.66 3.84 17.63"}, {"state": "Bi in the third atomic layer", "formula": "BiSi₁₂₂H₁₂", "forms_relaxed_by_dft": 2, "bonded_neighbours_Å": {"Bi29": "Si43 2.63, Si41 2.64, Si40 2.65, Si17 2.72"}, "loewdin_charges_e": {"Bi29": 0.3, "mean of all atoms": 0.04}, "moments_muB": {"cell": 1.0, "Si134": 0.36}, "gap_eV": {"r²SCAN+rVV10": 0.25, "HSE06-D3(BJ)": 0.51}, "band_edges_from_the_vacuum_eV": {"r²SCAN+rVV10": {"highest_filled": -4.7, "lowest_empty": -4.46}, "HSE06-D3(BJ)": {"highest_filled": -4.79, "lowest_empty": -4.28}}, "dipole_e_Å": -0.37, "positions_Å": "Si17 6.61 3.68 20.66; Bi29 6.67 3.86 17.94; Si40 7.79 1.74 16.82; Si41 4.28 3.77 16.83; Si43 7.89 5.96 16.91"}, {"state": "Bi in the sixth atomic layer", "formula": "BiSi₁₂₂H₁₂", "forms_relaxed_by_dft": 2, "bonded_neighbours_Å": {"Bi66": "Si52 2.63, Si54 2.63, Si55 2.63, Si78 2.63"}, "loewdin_charges_e": {"Bi66": 0.31, "mean of all atoms": 0.04}, "moments_muB": {"cell": 1.0, "Si134": 0.37}, "gap_eV": {"r²SCAN+rVV10": 0.24, "HSE06-D3(BJ)": 0.51}, "band_edges_from_the_vacuum_eV": {"r²SCAN+rVV10": {"highest_filled": -4.72, "lowest_empty": -4.48}, "HSE06-D3(BJ)": {"highest_filled": -4.81, "lowest_empty": -4.3}}, "dipole_e_Å": -0.67, "positions_Å": "Si52 7.60 1.70 14.66; Si54 11.37 3.88 14.66; Si55 7.64 5.98 14.74; Bi66 8.88 3.85 13.85; Si78 8.88 3.84 11.23"}]}, "notes_on_the_results": {"doubts": ["In the deep reference the dopant's carrier lies mostly on atoms of the surface. So that is no neutral dopant in the bulk, and each value depends on the reference's depth, through the two charges' attraction."]}, "run_times": ["r²SCAN+rVV10 relaxation in our DFT code, with the learned potential PET-MAD choosing the steps, 9 runs (135 atoms): 515 to 2,331 s each on 16 vCPUs (AMD EPYC, Intel Xeon).", "r²SCAN+rVV10 single point in our DFT code, with a search for lower electronic states, 9 runs (135 atoms): 194 to 834 s each on 16 vCPUs (AMD EPYC, Intel Xeon).", "rev-vdW-DF2 single point in our DFT code, with a search for lower electronic states, 6 runs (135 atoms): 120 to 375 s each on 16 vCPUs (AMD EPYC, Intel Xeon).", "RPBE single point in our DFT code, with a search for lower electronic states, 6 runs (135 atoms): 104 to 499 s each on 16 vCPUs (AMD EPYC, Intel Xeon).", "HSE06-D3(BJ) single point in our DFT code, with a search for lower electronic states, 6 runs (135 atoms): 21 to 37 s each on one H100."]}